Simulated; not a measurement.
{"formula": "Ba8IrF2", "space_group": "C2/m", "property": "Mössbauer parameters", "of": {"nucleus": "193Ir"}, "method": {"name": "r²SCAN+rVV10", "program": "dft", "known_error": "These runs use the DFT code's usual PAW data, as the ground state did."}, "notes": ["The hyperfine field rests on the calculated magnetic order, leaves out its orbital and dipolar parts, which can be as large, and isn't given as a value. It has hardly been tested at this nucleus, and may be several times off.", "Spin–orbit coupling is left out, which can move the gradients at and beside Ir. In our tests it moved some heavy elements' by next to nothing, and Bi's in Bi₂Se₃ by over half.", "The gradients are those of the magnetic state, whose order, uneven filling of the orbitals or slight distortion can give a site a gradient or an asymmetry that the structure's symmetry forbids.", "The remaining notes are on the crystal's structure and ground state.", "r²SCAN+rVV10 can give a metal moments that are too large, or that the real one lacks, and can choose the wrong order."], "values": {"sites": {"Ir": {"isomer_shift_mm_per_s": 3.25, "quadrupole_splitting_mm_per_s": 0.92, "Vzz_1e21_V_per_m2": 5.99, "asymmetry": 0.07, "Vzz_axis": "at 50° to its shortest bond (to Ba)", "contact_hyperfine_field_T": null}}}, "structure": {"cell": {"a": 15.262, "b": 9.471, "c": 7.358, "beta": 91.4}, "sites": [["Ba", "4i", 0.1525, 0, 0.279], ["Ba", "4i", 0.3452, 0, 0.7202], ["Ba", "8j", 0.0953, 0.2179, 0.7792], ["Ir", "2a", 0, 0, 0], ["F", "4i", 0.1815, 0, 0.644]], "relaxed_in": "r²SCAN+rVV10", "starting_structure": "a calculated one from the Alexandria database"}, "ground_state": {"method": "r²SCAN+rVV10", "program": "dft", "energy_above_hull_meV_per_atom": 54, "magnetic_order": "ferromagnetic", "kind_of_order_is_decided_in_this_method": false}, "notes_on_the_results": {"notes": ["The parameters are for atoms at rest. Velocities are for the γ ray of 73 keV. The splitting has the sign of eQVzz, for the ground level's tabulated quadrupole moment Q of +751 mb (Stone, IAEA, INDC(NDS)-0833, 2021).", "At Ir the calculation gives a contact hyperfine field of −4.9 T, counted as positive along the crystal's net spin moment.", "The isomer shift is against Ir metal, from the density at the nucleus by a straight line that is fitted to the measured shifts of 7 sites. So few sites make the known error itself unsure, and five of them are complex ions, which we calculated in salts of our own choice."]}, "run_times": {"this_property": ["r²SCAN+rVV10 single point with electric field gradients (11 atoms, 360 k-points, spin-polarised): 3.0 min on 16 vCPUs (Intel Xeon).", "r²SCAN+rVV10 single point with electric field gradients on a coarser k-mesh as a check (11 atoms, 192 k-points, spin-polarised): 2.8 min on 16 vCPUs (Intel Xeon).", "Together these used 93 vCPU-minutes."]}}